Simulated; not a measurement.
{"formula": "Sr8MnFe7O24", "space_group": "Pm-3m", "property": "magnetic ground state among collinear orders", "method": {"name": "r²SCAN+U (U = 1.7 eV on Mn and 2.5 eV on Fe)", "program": "dft", "known_error": "On oxides and halides with a U in our tests, it told rightly whether a magnet has a net moment or is an antiferromagnet in 158 of 184, missed measured ordered moments by 0.3 μB on average, and gave an order to 10 of 11 that really have none. Its competing phases and elements may have used any of our builds. Put on one zero, their energies agreed within 0.13 meV per atom in nine of ten, but about one magnetic run in fifty ended in another state."}, "notes": ["The moments are spins alone, and a site's is that within a sphere whose radius is about 0.4 of its atom's shortest bond.", "A label such as Fe1 counts that element's sites, in the structure's order.", "The polarisation is averaged over about 0.1 eV.", "Moments that are too large can reverse the polarisation's sign, as they do in iron."], "caution": "Some of these results are doubtful; see the notes after them.", "structure": {"cell": {"a": 7.692}, "sites": [["Sr", "8g", 0.2493, 0.2493, 0.2493], ["Mn", "1a", 0, 0, 0], ["Fe", "1b", 0.5, 0.5, 0.5], ["Fe", "3c", 0, 0.5, 0.5], ["Fe", "3d", 0.5, 0, 0], ["O", "6e", 0.2491, 0, 0], ["O", "6f", 0.2492, 0.5, 0.5], ["O", "12h", 0.2527, 0.5, 0]], "relaxed_in": "r²SCAN+U (U = 1.7 eV on Mn and 2.5 eV on Fe)", "starting_structure": "a calculated one from the Materials Project"}, "values": {"magnetic_order": "ferromagnetic", "kind_of_order_is_decided_in_this_method": true, "net_moment_μB_per_formula_unit": 31.03, "magnetisation_T": 0.79, "site_moments_μB": {"Mn": 2.86, "Fe1": 3.53, "Fe2": 3.35, "Fe3": 3.59, "O2": 0.05, "O3": 0.05}, "spin_polarisation_at_fermi_level_percent": 64, "list_of_orders": [{"order": "parallel spins", "energy_meV_per_magnetic_atom": 0}, {"order": "Fe opposed to Mn (spins opposed in all of the Fe3–Mn pairs at 3.85 Å, none of the Fe1–Fe2 pairs at 3.85 Å and none of the Fe2–Fe3 pairs at 3.85 Å)", "energy_meV_per_magnetic_atom": 27}, {"order": "spins opposed in 1/6 of the Fe3–Mn pairs at 3.85 Å, 1/6 of the Fe1–Fe2 pairs at 3.85 Å and 1/6 of the Fe2–Fe3 pairs at 3.85 Å", "energy_meV_per_magnetic_atom": 32}, {"order": "spins opposed in all of the Fe3–Mn pairs at 3.85 Å, all of the Fe1–Fe2 pairs at 3.85 Å and all of the Fe2–Fe3 pairs at 3.85 Å", "energy_meV_per_magnetic_atom": 330}]}, "ground_state": {"method": "r²SCAN+U", "program": "dft", "energy_above_hull_meV_per_atom": 5}, "notes_on_the_results": {"notes": ["By their coarse meshes of k-points, the list's energies can be several meV off.", "The pairs that O bridges at over 140° are Fe–O–Fe at 3.85 Å (180°); and Fe–O–Mn at 3.85 Å (180°).", "This is the lowest state found from 13 collinear starts. The list's distances and energies, per Mn or Fe atom, are from rougher runs with fewer k-points, on the structure relaxed from parallel spins. With the two compared states relaxed and with the full k-points, the best other state lies 24 meV per Mn or Fe atom higher. The list leaves out further states, from +86 up.", "The Fe ions lie on a symmetry axis and, by a rough count from the net moment, may have their d level partly filled, and no run started from a Jahn–Teller distortion that alternates from ion to ion. So r²SCAN+U could have missed a gap that needs such a distortion, or an order of the orbitals or charges.", "The electrons with a U may settle in several states, and this is the lowest that a search found in this cell.", "The minority spin has a gap of 1.02 eV, with the Fermi level within 0.05 eV of its lower edge.", "The crystal comes out as a metal with its U, which suits insulators: a U favours moments, and an order of charges or orbitals that would open a gap can be missed."]}}